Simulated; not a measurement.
{"formula": "La2CoNi", "space_group": "R3m", "property": "orbital make-up of the electronic states", "method": {"name": "r²SCAN+rVV10, with Löwdin's projections of the states", "program": "our DFT code", "known_error": "In our tests on 61 crystals, our DFT code and VASP agreed within 0.05 eV on a centre and 1 point on a share nine times in ten, but another choice of orbitals often changes a share by 10 to 60% of itself, and typically moves a centre by 0.1 eV, or by 0.3 for an early metal's d and 0.7 for a metal's p."}, "notes": ["Our DFT code projects the states on free atoms' orbitals, made orthogonal by Löwdin's method, and our own script averages over energy, so counts and shares are approximate.", "A shell's centre is the mean energy of the middle 80% of its filled states, over all its element's atoms, and its marks are the means around their 10% and 90% points. Its count includes its share of the bonds, so a formally empty shell has one too.", "Energies are from the Fermi level, and states are counted down to −12 eV, or −17 for La 5d. A shell may have gaps between its marks, so its centre is a mean and needn't be a level. Weight in a distant band can pull a mark far out, and the centre too.", "Densities of states are of both spins, and are converged to about 5%, except beside narrow peaks and in dips. Those at the Fermi level are averaged over about 0.1 eV, so beside a steep edge they take in its tail.", "The rest of the states lies in shells that aren't named, such as most elements' outer s, or in no orbital, as between the atoms. Most metals' empty p shells aren't projected on, so their neighbours' counts and shares take in part of that weight.", "The d shell of La is wide enough to take in part of the neighbours' states, so its weight in the filled states and at the Fermi level can be too high.", "The f shell of La is empty in the free atom, so its count is mixed in from other states, and its weight in the filled states and at the Fermi level depends much on the projection.", "The remaining notes are on the crystal's structure and ground state.", "r²SCAN puts the magnetic metals Cr, Fe and Co too low in energy beside many of their compounds, so one that has been made can seem unstable, most of all where that element is among its competing phases.", "r²SCAN+rVV10 can give a metal moments that are too large, or that the real one lacks, and can choose the wrong order."], "structure": {"cell": {"a": 4.049, "c": 21.58}, "sites": [["La", "3a", 0, 0, 0], ["La", "3a", 0, 0, 0.1725], ["Co", "3a", 0, 0, 0.4197], ["Ni", "3a", 0, 0, 0.7524]], "relaxed_in": "r²SCAN+rVV10", "starting_structure": "a calculated one from the Alexandria database"}, "values": {"filled_shells": {"La 5d": {"electrons_per_atom": 2.3, "centre_eV": -1.7, "lower_mark_eV": -3.7, "upper_mark_eV": -0.3}, "La 4f": {"electrons_per_atom": 0.2, "centre_eV": -1.58, "lower_mark_eV": -3.2, "upper_mark_eV": -0.3}, "Co 3d": {"electrons_per_atom": 7.9, "centre_eV": -1.77, "lower_mark_eV": -3.2, "upper_mark_eV": -0.5}, "Ni 3d": {"electrons_per_atom": 8.8, "centre_eV": -2.16, "lower_mark_eV": -3.1, "upper_mark_eV": -0.8}}, "states_at_the_fermi_level_per_eV_per_atom": 0.91, "mean_states_per_eV_per_atom_in_ranges_from_the_fermi_level": {"−1.5 to 0 eV": 1.39, "−0.3 to 0 eV": 1.11, "0 to 0.3 eV": 0.83, "0 to 1.5 eV": 1.26}, "shares_at_the_fermi_level_percent": {"La 5d": 50, "Co 3d": 19, "Ni 3d": 10, "La 4f": 4, "the rest": 17}, "states_at_the_fermi_level_per_eV_per_atom_of_its_element": {"La 5d": 0.92, "La 4f": 0.068, "Co 3d": 0.69, "Ni 3d": 0.38}}, "ground_state": {"method": "r²SCAN+rVV10", "program": "our DFT code", "energy_above_hull_meV_per_atom": 88, "magnetic_order": "antiferromagnetic"}, "notes_on_the_results": {"notes": ["Within 1.5 eV of the Fermi level the density of states, per eV and atom and averaged over about 0.1 eV, is highest (1.96) at −0.55 eV. Within 1.5 eV of the Fermi level it is lowest (0.77) at +0.20 eV."]}, "run_times": {"this_property": ["Our DFT code, r²SCAN+rVV10 single point with density of states (8 atoms, 10×10×10 k-mesh, 19×19×19 k-mesh for the density of states, spin-polarised): 5.5 min on 16 vCPUs (Intel Xeon)."]}}